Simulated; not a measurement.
{"formula": "BaCd(SO4)2", "space_group": "C2/m", "property": "band gap", "method": {"name": "HSE06, without phonons or spin–orbit coupling, but for the values that name the coupling", "program": "dft"}, "notes": ["Coordinates of k are in the reciprocal axes of the conventional cell."], "values": {"band_gap_eV": 6.35, "gap_type": "indirect", "valence_top_at": "zone-boundary point k = (1, 0, −0.5)", "conduction_bottom_at": "Γ", "least_direct_gap_eV": 6.44, "least_direct_gap_at": "Γ", "band_gap_with_spin_orbit_eV": 6.35}, "structure": {"cell": {"a": 8.336, "b": 5.366, "c": 8.118, "beta": 94.35}, "sites": [["Ba", "2a", 0, 0, 0], ["Cd", "2c", 0, 0, 0.5], ["S", "4i", 0.3812, 0, 0.7235], ["O", "4i", 0.2619, 0, 0.5827], ["O", "4i", 0.3116, 0, 0.8867], ["O", "8j", 0.0155, 0.2739, 0.2836]], "relaxed_in": "r²SCAN", "starting_structure": "a calculated one from the Alexandria database"}, "ground_state": {"method": "r²SCAN", "program": "dft", "energy_above_hull_meV_per_atom": 28, "band_gap_eV": 5.13, "magnetic_order": "none"}, "notes_on_the_results": {"notes": ["Spin–orbit coupling doesn't change the gap in r²SCAN on this structure, and so is taken not to change HSE06's."], "on_the_method": {"known_error": "In our tests on 19 crystals other than halides to which it gave over 6 eV, HSE06 missed the measured gap, mostly an edge of absorption, by 0.65 eV on average, and was usually too narrow."}}, "run_times": {"this_property": ["HSE06 single point with band energies (12 atoms, 30 k-points, bands at 5 k-points): 12 s on 16 vCPUs (Intel Xeon).", "r²SCAN+SOC single point with band energies (12 atoms, 48 k-points, with a search for the band edges over many further k-points): 29 s on 16 vCPUs (Intel Xeon).", "Together these used 11 vCPU-minutes.", "Of these, the runs added for a study of the band edges with spin–orbit coupling (methods run: r²SCAN+SOC) used 7.7 vCPU-minutes.", "A calculation may also rest on runs that weren't added for it."]}}